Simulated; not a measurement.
{"material": "amorphous Zr₀.₈La₀.₂O₁.₉ on GaN", "family": "amorphous insulators on GaN and silicon carbide", "design": {"channel": "GaN", "host": "Zr", "guest": "La", "share": 0.2, "nitrogen": 0}, "what": "one periodic stack of amorphous Zr₀.₈La₀.₂O₁.₉ and GaN(0001), with two interfaces", "formula": "Ga120La8Zr32H18N120O85", "method": "Quenched from the melt with the learned potential PET-MAD, and partly relaxed in r²SCAN with the channel's inner planes held. The barriers use this stack's line-up, HSE06 edges for the channel, and dielectric-dependent PBE0 edges for the vibrating glass. The channel is two mirrored halves, whose backs are capped with hydrogen and face each other across a gap.", "check_against_measurements": {"summary": "Barriers for holes were compared with 18 photoemission values from three groups, mostly of simple oxides on GaN. A change of insulator within one group's values was 0.63 eV off, against 1.03 eV for predicting no change, but among the metal oxides alone it was hardly better than predicting no change. Barriers for electrons failed the same check (1.6 eV off, no better than no change), and oxynitrides, the interface's own dipole and the other properties are unchecked.", "properties": {"barrier for holes": {"bar": "missed, with an error in a change of 0.63 eV, where 0.5 was allowed and predicting no change gives 1.03", "least_change_taken_as_resolved": "0.65 eV"}}, "failed": {"barrier for electrons": "an error in a change of 1.63 eV, against a bar of 0.50 and 1.60 for predicting no change"}}, "known_limit": "Against 12 measured cases on GaN and SiC, ten of this method's conduction edges were within about 0.8 eV, as often high as low. MgO's was about 3 eV too low, and that of an oxide of Al and Ti 1.5 eV too high. So a change in the barrier for electrons between insulators was no better than predicting none.", "caveats": ["By our own rule, a cell is partly crystallised if its cations' strongest Bragg peak is over half a perfect crystal's. Glassy ones have 0.15 to 0.4 of it, and some lie between.", "The hybrid's gaps of these glasses can miss those of real films by about 2 eV either way. Silica's is 9.9 eV against a measured 8.9 (Afanas'ev and Stesmans, 2000), and MgO's barriers on GaN are 2.3 eV for holes and 0.1 for electrons, against a measured 1.2 and 2.8 (Supardan and colleagues, 2019)."], "against_photoemission": "This very pair wasn't compared. In the check's ZrO₂ on GaN, the insulator's conduction edge over the channel's valence edge is 0.32 eV below one group's measured value, and the barrier for holes is 0.75 eV above one group's measured value. This design may miss by another amount.", "quench_ps": 13.8, "partly_crystallised": false, "strongest_bragg_peak_of_the_cations": 0.256, "barriers_ev": {"electrons": 1.258, "holes": 1.292}, "r2scan_gap_at_one_k_point_ev": 2.398, "largest_force_left_ev_angstrom": 0.05, "structure_from_learned_potential": {"lattice_angstrom": [[9.567, 5.524, 0.0], [-9.567, 5.524, 0.0], [0.0, 0.0, 47.471]], "sites_fractional": [["Ga", 0.0015, 0.4996, 0.5892], ["Ga", 0.1661, 0.8288, 0.5891], ["Ga", 0.0008, 0.0033, 0.5905], ["Ga", 0.1663, 0.3334, 0.5905], ["Ga", 0.3361, 0.6678, 0.5918], ["Ga", 0.3321, 0.1622, 0.5911], ["Ga", 0.4976, 0.4941, 0.591], ["Ga", 0.6682, 0.8276, 0.5903], ["Ga", 0.4949, 0.9967, 0.5912], ["Ga", 0.6667, 0.3316, 0.591], ["Ga", 0.8356, 0.6636, 0.5931], ["Ga", 0.8271, 0.1611, 0.5891], ["N", 0.1699, 0.6639, 0.5767], ["N", 0.3323, 0.9981, 0.5766], ["N", 0.1684, 0.1677, 0.5777], ["N", 0.333, 0.4987, 0.5775], ["N", 0.5027, 0.8329, 0.5777], ["N", 0.499, 0.329, 0.5776], ["N", 0.6669, 0.6602, 0.5785], ["N", 0.8321, 0.9965, 0.5766], ["N", 0.6622, 0.1642, 0.5774], ["N", 0.832, 0.4989, 0.5773], ["N", 0.998, 0.8326, 0.5782], ["N", 0.9972, 0.3287, 0.5775], ["Ga", 0.1678, 0.6664, 0.536], ["Ga", 0.3338, 0.0002, 0.536], ["Ga", 0.1672, 0.1669, 0.5364], ["Ga", 0.3335, 0.5002, 0.5365], ["Ga", 0.5002, 0.8333, 0.5366], ["Ga", 0.4999, 0.3326, 0.5365], ["Ga", 0.667, 0.6655, 0.5368], ["Ga", 0.8331, 0.9993, 0.5359], ["Ga", 0.6656, 0.1664, 0.5363], ["Ga", 0.8326, 0.5002, 0.5364], ["Ga", 0.9991, 0.8329, 0.5367], ["Ga", 0.9999, 0.3327, 0.5362], ["N", 0.0, 0.5, 0.5229], ["N", 0.1667, 0.8333, 0.5229], ["N", 0.0, 0.0, 0.5229], ["N", 0.1667, 0.3333, 0.5229], ["N", 0.3333, 0.6667, 0.5229], ["N", 0.3333, 0.1667, 0.5229], ["N", 0.5, 0.5, 0.5229], ["N", 0.6667, 0.8333, 0.5229], ["N", 0.5, 0.0, 0.5229], ["N", 0.6667, 0.3333, 0.5229], ["N", 0.8333, 0.6667, 0.5229], ["N", 0.8333, 0.1667, 0.5229], ["Ga", 0.0, 0.5, 0.4816], ["Ga", 0.1667, 0.8333, 0.4816], ["Ga", 0.0, 0.0, 0.4816], ["Ga", 0.1667, 0.3333, 0.4816], ["Ga", 0.3333, 0.6667, 0.4816], ["Ga", 0.3333, 0.1667, 0.4816], ["Ga", 0.5, 0.5, 0.4816], ["Ga", 0.6667, 0.8333, 0.4816], ["Ga", 0.5, 0.0, 0.4816], ["Ga", 0.6667, 0.3333, 0.4816], ["Ga", 0.8333, 0.6667, 0.4816], ["Ga", 0.8333, 0.1667, 0.4816], ["N", 0.1667, 0.6667, 0.4681], ["N", 0.3333, 1.0, 0.4681], ["N", 0.1667, 0.1667, 0.4681], ["N", 0.3333, 0.5, 0.4681], ["N", 0.5, 0.8333, 0.4681], ["N", 0.5, 0.3333, 0.4681], ["N", 0.6667, 0.6667, 0.4681], ["N", 0.8333, 1.0, 0.4681], ["N", 0.6667, 0.1667, 0.4681], ["N", 0.8333, 0.5, 0.4681], ["N", 0.0, 0.8333, 0.4681], ["N", 1.0, 0.3333, 0.4681], ["Ga", 0.1667, 0.6667, 0.4269], ["Ga", 0.3333, 1.0, 0.4269], ["Ga", 0.1667, 0.1667, 0.4269], ["Ga", 0.3333, 0.5, 0.4269], ["Ga", 0.5, 0.8333, 0.4269], ["Ga", 0.5, 0.3333, 0.4269], ["Ga", 0.6667, 0.6667, 0.4269], ["Ga", 0.8333, 1.0, 0.4269], ["Ga", 0.6667, 0.1667, 0.4269], ["Ga", 0.8333, 0.5, 0.4269], ["Ga", 0.0, 0.8333, 0.4269], ["Ga", 1.0, 0.3333, 0.4269], ["N", 0.0, 0.5, 0.4134], ["N", 0.1667, 0.8333, 0.4134], ["N", 0.0, 0.0, 0.4134], ["N", 0.1667, 0.3333, 0.4134], ["N", 0.3333, 0.6667, 0.4134], ["N", 0.3333, 0.1667, 0.4134], ["N", 0.5, 0.5, 0.4134], ["N", 0.6667, 0.8333, 0.4134], ["N", 0.5, 0.0, 0.4134], ["N", 0.6667, 0.3333, 0.4134], ["N", 0.8333, 0.6667, 0.4134], ["N", 0.8333, 0.1667, 0.4134], ["Ga", 0.0, 0.5, 0.3722], ["Ga", 0.1667, 0.8333, 0.3722], ["Ga", 0.0, 0.0, 0.3722], ["Ga", 0.1667, 0.3333, 0.3722], ["Ga", 0.3333, 0.6667, 0.3722], ["Ga", 0.3333, 0.1667, 0.3722], ["Ga", 0.5, 0.5, 0.3722], ["Ga", 0.6667, 0.8333, 0.3722], ["Ga", 0.5, 0.0, 0.3722], ["Ga", 0.6667, 0.3333, 0.3722], ["Ga", 0.8333, 0.6667, 0.3722], ["Ga", 0.8333, 0.1667, 0.3722], ["N", 0.1667, 0.6667, 0.3587], ["N", 0.3333, 1.0, 0.3587], ["N", 0.1667, 0.1667, 0.3587], ["N", 0.3333, 0.5, 0.3587], ["N", 0.5, 0.8333, 0.3587], ["N", 0.5, 0.3333, 0.3587], ["N", 0.6667, 0.6667, 0.3587], ["N", 0.8333, 1.0, 0.3587], ["N", 0.6667, 0.1667, 0.3587], ["N", 0.8333, 0.5, 0.3587], ["N", 0.0, 0.8333, 0.3587], ["N", 1.0, 0.3333, 0.3587], ["H", 0.3333, 1.0, 0.3372], ["H", 0.1667, 0.1667, 0.3372], ["H", 0.3333, 0.5, 0.3372], ["H", 0.5, 0.8333, 0.3372], ["H", 0.6667, 0.6667, 0.3372], ["H", 0.6667, 0.1667, 0.3372], ["H", 0.8333, 0.5, 0.3372], ["H", 0.0, 0.8333, 0.3372], ["H", 1.0, 0.3333, 0.3372], ["Ga", 0.9988, 0.5007, 0.0013], ["Ga", 0.1676, 0.8311, 0.0005], ["Ga", 0.9976, 0.996, 0.0027], ["Ga", 0.1653, 0.3295, 0.9972], ["Ga", 0.3301, 0.6663, 0.0005], ["Ga", 0.3313, 0.1646, 0.9997], ["Ga", 0.5049, 0.4997, 0.0016], ["Ga", 0.6658, 0.8327, 0.0001], ["Ga", 0.5002, 0.9963, 0.9999], ["Ga", 0.6623, 0.3297, 0.999], ["Ga", 0.8337, 0.6667, 0.0036], ["Ga", 0.8376, 0.1692, 0.9971], ["N", 0.1644, 0.6655, 0.0145], ["N", 0.3339, 0.9981, 0.0132], ["N", 0.1656, 0.166, 0.0131], ["N", 0.332, 0.4967, 0.0118], ["N", 0.498, 0.831, 0.0139], ["N", 0.4981, 0.3295, 0.0141], ["N", 0.6676, 0.6693, 0.0149], ["N", 0.8324, 0.0024, 0.0132], ["N", 0.6695, 0.1659, 0.0118], ["N", 0.8285, 0.4949, 0.014], ["N", 0.003, 0.8328, 0.0148], ["N", 0.002, 0.3328, 0.0125], ["Ga", 0.1665, 0.6667, 0.0551], ["Ga", 0.3336, 0.9998, 0.0544], ["Ga", 0.1674, 0.1677, 0.0544], ["Ga", 0.3325, 0.4991, 0.0539], ["Ga", 0.4998, 0.8332, 0.0547], ["Ga", 0.5001, 0.3325, 0.0548], ["Ga", 0.6665, 0.6675, 0.0554], ["Ga", 0.8327, 0.0008, 0.0545], ["Ga", 0.6678, 0.1669, 0.0538], ["Ga", 0.8323, 0.4984, 0.055], ["Ga", 0.0012, 0.8335, 0.0556], ["Ga", 0.0004, 0.3324, 0.054], ["N", 0.0, 0.5, 0.0682], ["N", 0.1667, 0.8333, 0.0682], ["N", 0.0, 0.0, 0.0682], ["N", 0.1667, 0.3333, 0.0682], ["N", 0.3333, 0.6667, 0.0682], ["N", 0.3333, 0.1667, 0.0682], ["N", 0.5, 0.5, 0.0682], ["N", 0.6667, 0.8333, 0.0682], ["N", 0.5, 0.0, 0.0682], ["N", 0.6667, 0.3333, 0.0682], ["N", 0.8333, 0.6667, 0.0682], ["N", 0.8333, 0.1667, 0.0682], ["Ga", 0.0, 0.5, 0.1094], ["Ga", 0.1667, 0.8333, 0.1094], ["Ga", 0.0, 0.0, 0.1094], ["Ga", 0.1667, 0.3333, 0.1094], ["Ga", 0.3333, 0.6667, 0.1094], ["Ga", 0.3333, 0.1667, 0.1094], ["Ga", 0.5, 0.5, 0.1094], ["Ga", 0.6667, 0.8333, 0.1094], ["Ga", 0.5, 0.0, 0.1094], ["Ga", 0.6667, 0.3333, 0.1094], ["Ga", 0.8333, 0.6667, 0.1094], ["Ga", 0.8333, 0.1667, 0.1094], ["N", 0.1667, 0.6667, 0.1229], ["N", 0.3333, 1.0, 0.1229], ["N", 0.1667, 0.1667, 0.1229], ["N", 0.3333, 0.5, 0.1229], ["N", 0.5, 0.8333, 0.1229], ["N", 0.5, 0.3333, 0.1229], ["N", 0.6667, 0.6667, 0.1229], ["N", 0.8333, 1.0, 0.1229], ["N", 0.6667, 0.1667, 0.1229], ["N", 0.8333, 0.5, 0.1229], ["N", 0.0, 0.8333, 0.1229], ["N", 1.0, 0.3333, 0.1229], ["Ga", 0.1667, 0.6667, 0.1641], ["Ga", 0.3333, 1.0, 0.1641], ["Ga", 0.1667, 0.1667, 0.1641], ["Ga", 0.3333, 0.5, 0.1641], ["Ga", 0.5, 0.8333, 0.1641], ["Ga", 0.5, 0.3333, 0.1641], ["Ga", 0.6667, 0.6667, 0.1641], ["Ga", 0.8333, 1.0, 0.1641], ["Ga", 0.6667, 0.1667, 0.1641], ["Ga", 0.8333, 0.5, 0.1641], ["Ga", 0.0, 0.8333, 0.1641], ["Ga", 1.0, 0.3333, 0.1641], ["N", 0.0, 0.5, 0.1776], ["N", 0.1667, 0.8333, 0.1776], ["N", 0.0, 0.0, 0.1776], ["N", 0.1667, 0.3333, 0.1776], ["N", 0.3333, 0.6667, 0.1776], ["N", 0.3333, 0.1667, 0.1776], ["N", 0.5, 0.5, 0.1776], ["N", 0.6667, 0.8333, 0.1776], ["N", 0.5, 0.0, 0.1776], ["N", 0.6667, 0.3333, 0.1776], ["N", 0.8333, 0.6667, 0.1776], ["N", 0.8333, 0.1667, 0.1776], ["Ga", 0.0, 0.5, 0.2188], ["Ga", 0.1667, 0.8333, 0.2188], ["Ga", 0.0, 0.0, 0.2188], ["Ga", 0.1667, 0.3333, 0.2188], ["Ga", 0.3333, 0.6667, 0.2188], ["Ga", 0.3333, 0.1667, 0.2188], ["Ga", 0.5, 0.5, 0.2188], ["Ga", 0.6667, 0.8333, 0.2188], ["Ga", 0.5, 0.0, 0.2188], ["Ga", 0.6667, 0.3333, 0.2188], ["Ga", 0.8333, 0.6667, 0.2188], ["Ga", 0.8333, 0.1667, 0.2188], ["N", 0.1667, 0.6667, 0.2323], ["N", 0.3333, 1.0, 0.2323], ["N", 0.1667, 0.1667, 0.2323], ["N", 0.3333, 0.5, 0.2323], ["N", 0.5, 0.8333, 0.2323], ["N", 0.5, 0.3333, 0.2323], ["N", 0.6667, 0.6667, 0.2323], ["N", 0.8333, 1.0, 0.2323], ["N", 0.6667, 0.1667, 0.2323], ["N", 0.8333, 0.5, 0.2323], ["N", 0.0, 0.8333, 0.2323], ["N", 1.0, 0.3333, 0.2323], ["H", 0.3333, 1.0, 0.2538], ["H", 0.1667, 0.1667, 0.2538], ["H", 0.3333, 0.5, 0.2538], ["H", 0.5, 0.8333, 0.2538], ["H", 0.6667, 0.6667, 0.2538], ["H", 0.6667, 0.1667, 0.2538], ["H", 0.8333, 0.5, 0.2538], ["H", 0.0, 0.8333, 0.2538], ["H", 1.0, 0.3333, 0.2538], ["O", 0.034, 0.7513, 0.8503], ["Zr", 0.5165, 0.8079, 0.7699], ["O", 0.6439, 0.7666, 0.7405], ["O", 0.0027, 0.4918, 0.8676], ["O", 0.4894, 0.0913, 0.8481], ["Zr", 0.6982, 0.5176, 0.9396], ["O", 0.3653, 0.5991, 0.7818], ["Zr", 0.624, 0.9453, 0.9322], ["O", 0.2673, 0.1264, 0.7296], ["O", 0.8139, 0.998, 0.9116], ["Zr", 0.0308, 0.411, 0.7066], ["O", 0.5372, 0.5098, 0.9636], ["O", 0.1554, 0.3077, 0.9568], ["O", 0.0873, 0.6195, 0.7983], ["Zr", 0.7563, 0.2181, 0.7654], ["Zr", 0.8912, 0.8523, 0.6544], ["Zr", 0.537, 0.474, 0.8706], ["O", 0.9848, 0.9757, 0.9635], ["O", 0.1861, 0.9834, 0.8158], ["Zr", 0.2611, 0.7587, 0.93], ["O", 0.4057, 0.3223, 0.8423], ["O", 0.2194, 0.4861, 0.8328], ["O", 0.8507, 0.6715, 0.6333], ["Zr", 0.0075, 0.1262, 0.9362], ["O", 0.4873, 0.2621, 0.9004], ["O", 0.3399, 0.1498, 0.6302], ["La", 0.9072, 0.3936, 0.825], ["Zr", 0.4966, 0.3123, 0.6556], ["Zr", 0.9538, 0.3878, 0.9304], ["O", 0.8672, 0.1843, 0.9565], ["Zr", 0.3341, 0.5005, 0.6526], ["O", 0.9911, 0.5078, 0.627], ["O", 0.4713, 0.4591, 0.6297], ["O", 0.8173, 0.7719, 0.6941], ["La", 0.0257, 0.7473, 0.7163], ["O", 0.0752, 0.2388, 0.6929], ["O", 0.494, 0.6424, 0.684], ["O", 0.755, 0.1324, 0.8036], ["O", 0.2762, 0.8469, 0.6906], ["O", 0.8032, 0.1363, 0.6281], ["O", 0.0722, 0.0056, 0.9114], ["O", 0.9562, 0.5549, 0.6904], ["O", 0.6614, 0.4721, 0.6792], ["O", 0.8598, 0.2489, 0.7293], ["O", 0.6899, 0.8297, 0.6297], ["O", 0.9959, 0.3322, 0.7843], ["Zr", 0.9032, 0.6068, 0.8801], ["Zr", 0.0548, 0.7801, 0.8065], ["La", 0.0202, 0.1339, 0.8028], ["O", 0.843, 0.6732, 0.9649], ["O", 0.5614, 0.923, 0.6885], ["O", 0.8341, 0.0053, 0.6709], ["Zr", 0.5996, 0.0064, 0.83], ["O", 0.665, 0.9075, 0.8555], ["La", 0.1966, 0.9615, 0.8764], ["O", 0.6253, 0.0118, 0.7499], ["O", 0.7781, 0.3983, 0.7825], ["O", 0.3555, 0.3488, 0.6785], ["O", 0.817, 0.4348, 0.9121], ["O", 0.1595, 0.341, 0.6307], ["O", 0.9068, 0.3196, 0.6702], ["O", 0.7499, 0.6518, 0.8647], ["Zr", 0.8673, 0.0836, 0.8719], ["Zr", 0.9838, 0.1984, 0.6536], ["O", 0.673, 0.8184, 0.7968], ["O", 0.3377, 0.9652, 0.9129], ["Zr", 0.7345, 0.7773, 0.8374], ["O", 0.0708, 0.564, 0.7375], ["O", 0.0135, 0.8096, 0.7646], ["O", 0.6682, 0.3421, 0.6308], ["O", 0.5316, 0.4422, 0.7919], ["La", 0.3771, 0.5276, 0.9334], ["O", 0.4629, 0.9059, 0.7995], ["Zr", 0.6429, 0.9627, 0.6485], ["O", 0.5038, 0.9987, 0.9603], ["Zr", 0.8121, 0.7893, 0.7681], ["O", 0.0942, 0.7531, 0.9054], ["O", 0.335, 0.4517, 0.8853], ["O", 0.3335, 0.1552, 0.9614], ["Zr", 0.376, 0.7357, 0.6981], ["O", 0.1569, 0.5359, 0.9144], ["O", 0.4467, 0.1388, 0.6794], ["La", 0.3944, 0.1794, 0.8076], ["O", 0.5643, 0.22, 0.756], ["O", 0.919, 0.9698, 0.8457], ["O", 0.4512, 0.7851, 0.9155], ["O", 0.8488, 0.7334, 0.8075], ["O", 0.4916, 0.9847, 0.6304], ["Zr", 0.6303, 0.4281, 0.7608], ["O", 0.3655, 0.6606, 0.6298], ["Zr", 0.2706, 0.2957, 0.7176], ["Zr", 0.3715, 0.4701, 0.8139], ["O", 0.0795, 0.9129, 0.6733], ["O", 0.7591, 0.177, 0.8577], ["O", 0.0094, 0.2574, 0.9024], ["O", 0.1569, 0.8177, 0.9607], ["O", 0.2473, 0.2738, 0.7959], ["O", 0.5764, 0.5371, 0.9107], ["O", 0.7656, 0.6117, 0.741], ["O", 0.6424, 0.3245, 0.9592], ["Zr", 0.467, 0.1418, 0.937], ["O", 0.4871, 0.4287, 0.7302], ["O", 0.9869, 0.4973, 0.9629], ["O", 0.9986, 0.029, 0.6294], ["O", 0.6578, 0.847, 0.9621], ["O", 0.1846, 0.8339, 0.6268], ["O", 0.8471, 0.6863, 0.9139], ["Zr", 0.8539, 0.4772, 0.6542], ["O", 0.3693, 0.7675, 0.7382], ["O", 0.9082, 0.9925, 0.76], ["O", 0.1811, 0.3996, 0.7374], ["O", 0.0195, 0.2462, 0.8477], ["O", 0.2212, 0.5421, 0.6842], ["O", 0.6404, 0.1295, 0.9131], ["La", 0.792, 0.0024, 0.7186], ["Zr", 0.6287, 0.5994, 0.7052], ["Zr", 0.6266, 0.2295, 0.8789], ["O", 0.5274, 0.606, 0.8405], ["Zr", 0.0009, 0.826, 0.9381], ["O", 0.3102, 0.667, 0.9623], ["Zr", 0.2698, 0.9669, 0.6558], ["Zr", 0.1489, 0.4254, 0.8728], ["O", 0.7137, 0.4153, 0.8591], ["Zr", 0.1533, 0.5176, 0.7699], ["La", 0.4304, 0.0491, 0.7231]]}, "structure_after_r2scan": {"lattice_angstrom": [[9.567, 5.524, 0.0], [-9.567, 5.524, 0.0], [0.0, 0.0, 47.471]], "sites_fractional": [["Ga", 0.0021, 0.503, 0.5896], ["Ga", 0.1672, 0.8323, 0.5896], ["Ga", 0.0019, 0.0073, 0.5907], ["Ga", 0.1674, 0.3369, 0.591], ["Ga", 0.3374, 0.6712, 0.5915], ["Ga", 0.3332, 0.1656, 0.5911], ["Ga", 0.4981, 0.4976, 0.5912], ["Ga", 0.6692, 0.8311, 0.5904], ["Ga", 0.496, 0.0, 0.5912], ["Ga", 0.6674, 0.3352, 0.5913], ["Ga", 0.8365, 0.6678, 0.5931], ["Ga", 0.828, 0.1643, 0.5893], ["N", 0.1705, 0.6674, 0.5768], ["N", 0.3333, 0.0012, 0.5767], ["N", 0.1698, 0.1715, 0.5778], ["N", 0.3337, 0.5016, 0.5775], ["N", 0.5041, 0.8365, 0.5776], ["N", 0.4999, 0.3326, 0.5777], ["N", 0.6675, 0.6635, 0.5785], ["N", 0.833, 0.9999, 0.5766], ["N", 0.6632, 0.1679, 0.5775], ["N", 0.8328, 0.5024, 0.5775], ["N", 0.9993, 0.8365, 0.5783], ["N", 0.9983, 0.332, 0.5777], ["Ga", 0.1678, 0.6669, 0.5361], ["Ga", 0.3338, 0.0005, 0.5361], ["Ga", 0.1674, 0.1675, 0.5365], ["Ga", 0.3334, 0.5004, 0.5365], ["Ga", 0.5005, 0.8339, 0.5366], ["Ga", 0.5, 0.3331, 0.5366], ["Ga", 0.6671, 0.6659, 0.5369], ["Ga", 0.8332, 0.9997, 0.536], ["Ga", 0.6656, 0.1668, 0.5364], ["Ga", 0.8327, 0.5006, 0.5365], ["Ga", 0.9993, 0.8334, 0.5368], ["Ga", 0.0, 0.3332, 0.5363], ["N", 0.0, 0.5, 0.5229], ["N", 0.1667, 0.8333, 0.5229], ["N", 0.0, 0.0, 0.5229], ["N", 0.1667, 0.3333, 0.5229], ["N", 0.3333, 0.6667, 0.5229], ["N", 0.3333, 0.1667, 0.5229], ["N", 0.5, 0.5, 0.5229], ["N", 0.6667, 0.8333, 0.5229], ["N", 0.5, 0.0, 0.5229], ["N", 0.6667, 0.3333, 0.5229], ["N", 0.8333, 0.6667, 0.5229], ["N", 0.8333, 0.1667, 0.5229], ["Ga", 0.0, 0.5, 0.4816], ["Ga", 0.1667, 0.8333, 0.4816], ["Ga", 0.0, 0.0, 0.4816], ["Ga", 0.1667, 0.3333, 0.4816], ["Ga", 0.3333, 0.6667, 0.4816], ["Ga", 0.3333, 0.1667, 0.4816], ["Ga", 0.5, 0.5, 0.4816], ["Ga", 0.6667, 0.8333, 0.4816], ["Ga", 0.5, 0.0, 0.4816], ["Ga", 0.6667, 0.3333, 0.4816], ["Ga", 0.8333, 0.6667, 0.4816], ["Ga", 0.8333, 0.1667, 0.4816], ["N", 0.1667, 0.6667, 0.4681], ["N", 0.3333, 1.0, 0.4681], ["N", 0.1667, 0.1667, 0.4681], ["N", 0.3333, 0.5, 0.4681], ["N", 0.5, 0.8333, 0.4681], ["N", 0.5, 0.3333, 0.4681], ["N", 0.6667, 0.6667, 0.4681], ["N", 0.8333, 1.0, 0.4681], ["N", 0.6667, 0.1667, 0.4681], ["N", 0.8333, 0.5, 0.4681], ["N", 0.0, 0.8333, 0.4681], ["N", 1.0, 0.3333, 0.4681], ["Ga", 0.1667, 0.6667, 0.4269], ["Ga", 0.3333, 1.0, 0.4269], ["Ga", 0.1667, 0.1667, 0.4269], ["Ga", 0.3333, 0.5, 0.4269], ["Ga", 0.5, 0.8333, 0.4269], ["Ga", 0.5, 0.3333, 0.4269], ["Ga", 0.6667, 0.6667, 0.4269], ["Ga", 0.8333, 1.0, 0.4269], ["Ga", 0.6667, 0.1667, 0.4269], ["Ga", 0.8333, 0.5, 0.4269], ["Ga", 0.0, 0.8333, 0.4269], ["Ga", 1.0, 0.3333, 0.4269], ["N", 0.0, 0.5, 0.4134], ["N", 0.1667, 0.8333, 0.4134], ["N", 0.0, 0.0, 0.4134], ["N", 0.1667, 0.3333, 0.4134], ["N", 0.3333, 0.6667, 0.4134], ["N", 0.3333, 0.1667, 0.4134], ["N", 0.5, 0.5, 0.4134], ["N", 0.6667, 0.8333, 0.4134], ["N", 0.5, 0.0, 0.4134], ["N", 0.6667, 0.3333, 0.4134], ["N", 0.8333, 0.6667, 0.4134], ["N", 0.8333, 0.1667, 0.4134], ["Ga", 0.0, 0.5, 0.3722], ["Ga", 0.1667, 0.8333, 0.3722], ["Ga", 0.0, 0.0, 0.3722], ["Ga", 0.1667, 0.3333, 0.3722], ["Ga", 0.3333, 0.6667, 0.3722], ["Ga", 0.3333, 0.1667, 0.3722], ["Ga", 0.5, 0.5, 0.3722], ["Ga", 0.6667, 0.8333, 0.3722], ["Ga", 0.5, 0.0, 0.3722], ["Ga", 0.6667, 0.3333, 0.3722], ["Ga", 0.8333, 0.6667, 0.3722], ["Ga", 0.8333, 0.1667, 0.3722], ["N", 0.1667, 0.6667, 0.3587], ["N", 0.3333, 1.0, 0.3587], ["N", 0.1667, 0.1667, 0.3587], ["N", 0.3333, 0.5, 0.3587], ["N", 0.5, 0.8333, 0.3587], ["N", 0.5, 0.3333, 0.3587], ["N", 0.6667, 0.6667, 0.3587], ["N", 0.8333, 1.0, 0.3587], ["N", 0.6667, 0.1667, 0.3587], ["N", 0.8333, 0.5, 0.3587], ["N", 0.0, 0.8333, 0.3587], ["N", 1.0, 0.3333, 0.3587], ["H", 0.3333, 1.0, 0.3372], ["H", 0.1667, 0.1667, 0.3372], ["H", 0.3333, 0.5, 0.3372], ["H", 0.5, 0.8333, 0.3372], ["H", 0.6667, 0.6667, 0.3372], ["H", 0.6667, 0.1667, 0.3372], ["H", 0.8333, 0.5, 0.3372], ["H", 0.0, 0.8333, 0.3372], ["H", 1.0, 0.3333, 0.3372], ["Ga", 0.9985, 0.5008, 0.0012], ["Ga", 0.1672, 0.8317, 0.0002], ["Ga", 0.9977, 0.9969, 0.0023], ["Ga", 0.1658, 0.3298, 0.9973], ["Ga", 0.3299, 0.6669, 0.0006], ["Ga", 0.3318, 0.165, 0.0], ["Ga", 0.5049, 0.5003, 0.0019], ["Ga", 0.6659, 0.8334, 0.9998], ["Ga", 0.5006, 0.9967, 0.9999], ["Ga", 0.6626, 0.3304, 0.999], ["Ga", 0.8339, 0.6674, 0.0034], ["Ga", 0.8384, 0.1703, 0.997], ["N", 0.164, 0.666, 0.0144], ["N", 0.3341, 0.9979, 0.0133], ["N", 0.1657, 0.1662, 0.0132], ["N", 0.3322, 0.4975, 0.012], ["N", 0.4983, 0.8313, 0.0139], ["N", 0.4985, 0.3302, 0.0142], ["N", 0.6682, 0.6704, 0.0148], ["N", 0.8326, 0.003, 0.0131], ["N", 0.67, 0.1665, 0.0118], ["N", 0.8287, 0.4958, 0.014], ["N", 0.0032, 0.8338, 0.0147], ["N", 0.0026, 0.3336, 0.0125], ["Ga", 0.1663, 0.6669, 0.055], ["Ga", 0.3336, 0.9997, 0.0544], ["Ga", 0.1672, 0.1676, 0.0544], ["Ga", 0.3324, 0.4991, 0.0539], ["Ga", 0.4998, 0.8333, 0.0546], ["Ga", 0.5001, 0.3326, 0.0548], ["Ga", 0.6667, 0.6678, 0.0553], ["Ga", 0.8326, 0.0009, 0.0543], ["Ga", 0.6678, 0.1669, 0.0537], ["Ga", 0.8322, 0.4985, 0.0549], ["Ga", 0.0012, 0.8337, 0.0554], ["Ga", 0.0004, 0.3326, 0.0539], ["N", 0.0, 0.5, 0.0682], ["N", 0.1667, 0.8333, 0.0682], ["N", 0.0, 0.0, 0.0682], ["N", 0.1667, 0.3333, 0.0682], ["N", 0.3333, 0.6667, 0.0682], ["N", 0.3333, 0.1667, 0.0682], ["N", 0.5, 0.5, 0.0682], ["N", 0.6667, 0.8333, 0.0682], ["N", 0.5, 0.0, 0.0682], ["N", 0.6667, 0.3333, 0.0682], ["N", 0.8333, 0.6667, 0.0682], ["N", 0.8333, 0.1667, 0.0682], ["Ga", 0.0, 0.5, 0.1094], ["Ga", 0.1667, 0.8333, 0.1094], ["Ga", 0.0, 0.0, 0.1094], ["Ga", 0.1667, 0.3333, 0.1094], ["Ga", 0.3333, 0.6667, 0.1094], ["Ga", 0.3333, 0.1667, 0.1094], ["Ga", 0.5, 0.5, 0.1094], ["Ga", 0.6667, 0.8333, 0.1094], ["Ga", 0.5, 0.0, 0.1094], ["Ga", 0.6667, 0.3333, 0.1094], ["Ga", 0.8333, 0.6667, 0.1094], ["Ga", 0.8333, 0.1667, 0.1094], ["N", 0.1667, 0.6667, 0.1229], ["N", 0.3333, 1.0, 0.1229], ["N", 0.1667, 0.1667, 0.1229], ["N", 0.3333, 0.5, 0.1229], ["N", 0.5, 0.8333, 0.1229], ["N", 0.5, 0.3333, 0.1229], ["N", 0.6667, 0.6667, 0.1229], ["N", 0.8333, 1.0, 0.1229], ["N", 0.6667, 0.1667, 0.1229], ["N", 0.8333, 0.5, 0.1229], ["N", 0.0, 0.8333, 0.1229], ["N", 1.0, 0.3333, 0.1229], ["Ga", 0.1667, 0.6667, 0.1641], ["Ga", 0.3333, 1.0, 0.1641], ["Ga", 0.1667, 0.1667, 0.1641], ["Ga", 0.3333, 0.5, 0.1641], ["Ga", 0.5, 0.8333, 0.1641], ["Ga", 0.5, 0.3333, 0.1641], ["Ga", 0.6667, 0.6667, 0.1641], ["Ga", 0.8333, 1.0, 0.1641], ["Ga", 0.6667, 0.1667, 0.1641], ["Ga", 0.8333, 0.5, 0.1641], ["Ga", 0.0, 0.8333, 0.1641], ["Ga", 1.0, 0.3333, 0.1641], ["N", 0.0, 0.5, 0.1776], ["N", 0.1667, 0.8333, 0.1776], ["N", 0.0, 0.0, 0.1776], ["N", 0.1667, 0.3333, 0.1776], ["N", 0.3333, 0.6667, 0.1776], ["N", 0.3333, 0.1667, 0.1776], ["N", 0.5, 0.5, 0.1776], ["N", 0.6667, 0.8333, 0.1776], ["N", 0.5, 0.0, 0.1776], ["N", 0.6667, 0.3333, 0.1776], ["N", 0.8333, 0.6667, 0.1776], ["N", 0.8333, 0.1667, 0.1776], ["Ga", 0.0, 0.5, 0.2188], ["Ga", 0.1667, 0.8333, 0.2188], ["Ga", 0.0, 0.0, 0.2188], ["Ga", 0.1667, 0.3333, 0.2188], ["Ga", 0.3333, 0.6667, 0.2188], ["Ga", 0.3333, 0.1667, 0.2188], ["Ga", 0.5, 0.5, 0.2188], ["Ga", 0.6667, 0.8333, 0.2188], ["Ga", 0.5, 0.0, 0.2188], ["Ga", 0.6667, 0.3333, 0.2188], ["Ga", 0.8333, 0.6667, 0.2188], ["Ga", 0.8333, 0.1667, 0.2188], ["N", 0.1667, 0.6667, 0.2323], ["N", 0.3333, 1.0, 0.2323], ["N", 0.1667, 0.1667, 0.2323], ["N", 0.3333, 0.5, 0.2323], ["N", 0.5, 0.8333, 0.2323], ["N", 0.5, 0.3333, 0.2323], ["N", 0.6667, 0.6667, 0.2323], ["N", 0.8333, 1.0, 0.2323], ["N", 0.6667, 0.1667, 0.2323], ["N", 0.8333, 0.5, 0.2323], ["N", 0.0, 0.8333, 0.2323], ["N", 1.0, 0.3333, 0.2323], ["H", 0.3333, 1.0, 0.2538], ["H", 0.1667, 0.1667, 0.2538], ["H", 0.3333, 0.5, 0.2538], ["H", 0.5, 0.8333, 0.2538], ["H", 0.6667, 0.6667, 0.2538], ["H", 0.6667, 0.1667, 0.2538], ["H", 0.8333, 0.5, 0.2538], ["H", 0.0, 0.8333, 0.2538], ["H", 1.0, 0.3333, 0.2538], ["O", 0.0301, 0.7607, 0.8499], ["Zr", 0.5206, 0.8288, 0.77], ["O", 0.6474, 0.7872, 0.7399], ["O", 0.0036, 0.5046, 0.8681], ["O", 0.4933, 0.1143, 0.8492], ["Zr", 0.6945, 0.5182, 0.9399], ["O", 0.3673, 0.6196, 0.7818], ["Zr", 0.6242, 0.9463, 0.9318], ["O", 0.2714, 0.1417, 0.7303], ["O", 0.8165, 0.005, 0.9115], ["Zr", 0.0324, 0.4257, 0.7063], ["O", 0.5359, 0.5116, 0.9639], ["O", 0.158, 0.3087, 0.9573], ["O", 0.0898, 0.6362, 0.7979], ["Zr", 0.7594, 0.238, 0.7659], ["Zr", 0.8931, 0.8612, 0.6543], ["Zr", 0.5377, 0.4957, 0.8697], ["O", 0.9858, 0.9791, 0.9632], ["O", 0.193, 0.9954, 0.8175], ["Zr", 0.2575, 0.7573, 0.9299], ["O", 0.4102, 0.3444, 0.8421], ["O", 0.218, 0.4987, 0.8326], ["O", 0.852, 0.6801, 0.6331], ["Zr", 0.0103, 0.1302, 0.9358], ["O", 0.4837, 0.2586, 0.9018], ["O", 0.3412, 0.1576, 0.6302], ["La", 0.9118, 0.4111, 0.8249], ["Zr", 0.4962, 0.3223, 0.6558], ["Zr", 0.9474, 0.3867, 0.9302], ["O", 0.8697, 0.1881, 0.9567], ["Zr", 0.3348, 0.5117, 0.6529], ["O", 0.9916, 0.5146, 0.6272], ["O", 0.4708, 0.4678, 0.6298], ["O", 0.8209, 0.7813, 0.6938], ["La", 0.0276, 0.7607, 0.7161], ["O", 0.0756, 0.2519, 0.6932], ["O", 0.4945, 0.654, 0.6842], ["O", 0.7557, 0.1561, 0.8045], ["O", 0.2778, 0.8599, 0.6911], ["O", 0.8039, 0.1436, 0.6282], ["O", 0.075, 0.011, 0.9111], ["O", 0.9533, 0.5632, 0.6905], ["O", 0.6603, 0.4813, 0.6793], ["O", 0.8635, 0.2697, 0.7297], ["O", 0.6914, 0.8367, 0.6298], ["O", 0.9982, 0.3489, 0.784], ["Zr", 0.8993, 0.6178, 0.8794], ["Zr", 0.0568, 0.7963, 0.806], ["La", 0.0218, 0.1526, 0.8027], ["O", 0.8431, 0.6741, 0.9649], ["O", 0.5631, 0.9355, 0.6886], ["O", 0.8362, 0.0146, 0.6709], ["Zr", 0.6001, 0.0287, 0.8312], ["O", 0.6658, 0.925, 0.8555], ["La", 0.2016, 0.9674, 0.876], ["O", 0.63, 0.0326, 0.7503], ["O", 0.7841, 0.4203, 0.7821], ["O", 0.3558, 0.3596, 0.6787], ["O", 0.8075, 0.431, 0.9113], ["O", 0.1603, 0.3496, 0.6309], ["O", 0.9062, 0.3286, 0.6703], ["O", 0.7485, 0.6723, 0.8648], ["Zr", 0.867, 0.0953, 0.8719], ["Zr", 0.9847, 0.2086, 0.6539], ["O", 0.6752, 0.8332, 0.796], ["O", 0.3365, 0.9633, 0.9133], ["Zr", 0.734, 0.7947, 0.8366], ["O", 0.0807, 0.5852, 0.7365], ["O", 0.0165, 0.8279, 0.7643], ["O", 0.668, 0.3509, 0.6309], ["O", 0.5372, 0.4638, 0.7926], ["La", 0.3738, 0.5279, 0.9337], ["O", 0.4688, 0.9274, 0.8], ["Zr", 0.6441, 0.9698, 0.6485], ["O", 0.5053, 0.9983, 0.9605], ["Zr", 0.8139, 0.8067, 0.7675], ["O", 0.0904, 0.7559, 0.9054], ["O", 0.337, 0.4675, 0.885], ["O", 0.334, 0.1542, 0.9619], ["Zr", 0.378, 0.7497, 0.6987], ["O", 0.1535, 0.5386, 0.9149], ["O", 0.4482, 0.1501, 0.6794], ["La", 0.398, 0.1959, 0.8082], ["O", 0.5616, 0.2337, 0.7585], ["O", 0.9183, 0.986, 0.8446], ["O", 0.449, 0.7852, 0.9158], ["O", 0.8517, 0.7524, 0.8071], ["O", 0.4931, 0.9904, 0.6304], ["Zr", 0.6319, 0.445, 0.7615], ["O", 0.3659, 0.6684, 0.6295], ["Zr", 0.2729, 0.3099, 0.7182], ["Zr", 0.3728, 0.4879, 0.8134], ["O", 0.0821, 0.9239, 0.673], ["O", 0.7619, 0.1944, 0.8589], ["O", 0.0112, 0.2649, 0.9026], ["O", 0.1539, 0.818, 0.9606], ["O", 0.251, 0.2899, 0.7959], ["O", 0.5728, 0.5345, 0.9109], ["O", 0.7661, 0.6279, 0.7411], ["O", 0.6427, 0.3262, 0.9596], ["Zr", 0.466, 0.1398, 0.9372], ["O", 0.4892, 0.4446, 0.7305], ["O", 0.9811, 0.4951, 0.9629], ["O", 0.9991, 0.0377, 0.6292], ["O", 0.6581, 0.8479, 0.9618], ["O", 0.1847, 0.841, 0.6272], ["O", 0.8424, 0.6878, 0.9141], ["Zr", 0.8534, 0.4859, 0.6541], ["O", 0.3747, 0.793, 0.7385], ["O", 0.9092, 0.0107, 0.7602], ["O", 0.1845, 0.4157, 0.7374], ["O", 0.0192, 0.2599, 0.8479], ["O", 0.2232, 0.5565, 0.6841], ["O", 0.6424, 0.1335, 0.9138], ["La", 0.796, 0.0239, 0.7186], ["Zr", 0.6309, 0.6123, 0.7051], ["Zr", 0.6404, 0.2544, 0.8816], ["O", 0.5255, 0.6268, 0.8402], ["Zr", 0.9994, 0.8279, 0.9376], ["O", 0.3073, 0.6667, 0.9625], ["Zr", 0.272, 0.9762, 0.6558], ["Zr", 0.1486, 0.4373, 0.8727], ["O", 0.7172, 0.4357, 0.8592], ["Zr", 0.1564, 0.5355, 0.7695], ["La", 0.4344, 0.0629, 0.7237]]}, "definitions": "The barrier for holes is the channel's valence edge less the insulator's, and that for electrons is the insulator's conduction edge less the channel's. By our own rule, the glass's valence edge passes over one filled level for every 20 anions, which in oxides usually puts it 0.2 to 0.7 eV under the highest, and with nitrogen can put it further. Its conduction edge passes over up to as many empty levels that are spread over fewer than ten atoms.", "run_times": ["r²SCAN and HSE06 on the channel's crystal (4 atoms): 11 s on 16 vCPUs (Intel Xeon).", "melt, quench and vibrations of the glass with PET-MAD, 6 runs (87 atoms): 1,608 to 2,473 s each on 4 vCPUs (AMD EPYC).", "r²SCAN relaxation of the glass in the DFT code, 6 runs (87 atoms): 138 to 310 s each on 16 vCPUs (AMD EPYC, Intel Xeon).", "levels of the glass in the DFT code, once with HSE06 and twice with dielectric-dependent PBE0, 6 runs (87 atoms): 218 to 367 s each on 16 vCPUs (AMD EPYC, Intel Xeon).", "melt and quench of the insulator on the channel with PET-MAD, 10 runs (293 atoms): 1,177 to 1,541 s each on 16 vCPUs (AMD EPYC).", "r²SCAN relaxation of the stack in the DFT code, 10 runs (383 atoms): 497 to 1,915 s each on 16 vCPUs (Intel Xeon)."]}